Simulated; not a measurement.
{"formula": "Cr2Am(P2O7)2", "space_group": "P-1", "property": "electric field gradients and quadrupole couplings", "method": {"name": "r²SCAN+U (U = 1 eV on Cr)", "program": "dft", "known_error": "In our tests on 74 crystals, none a known magnet or with a U, 83 quadrupole couplings lay typically 10% from the measured ones, but small ones can be far off, and in four salts with nearly degenerate d orbitals Fe's Mössbauer splittings were mostly 1.6 to 3 times too large."}, "notes": ["The gradients are for atoms at rest. Vzz is the tensor's principal value of largest size. A coupling is the size of eQVzz/h, for the isotope's tabulated quadrupole moment Q (Stone, IAEA, INDC(NDS)-0833, 2021). A site's number counts its element's sites in the structure's order.", "Spin–orbit coupling is left out, which can move the gradients at and beside Am. In our tests it moved some heavy elements' by next to nothing, and Bi's in Bi₂Se₃ by over half.", "The gradients are those of the magnetic state, whose order, uneven filling of the orbitals or slight distortion can give a site a gradient or an asymmetry that the structure's symmetry forbids. Where it makes a site's atoms differ, the largest is given. An NQR line leaves out the hyperfine field of that order, which would split it.", "The remaining notes are on the crystal's structure and ground state.", "Nearly all the compounds of Am from which the hull is built are copies of like elements' compounds, so a missing competing phase is likelier than usual.", "A partly filled 5f shell has several states in r²SCAN, and a calculation can end in one that is up to 0.1 eV per atom above the lowest, with another gap and another ranking of the magnetic orders. In our tests against measurement, r²SCAN bound trivalent americium too weakly, by about 0.8 eV for each Am atom, and tetravalent by 0.4. So it can make americium divalent where it really isn't.", "The ground state's moments on americium are the spins alone, without the orbital moments that spin–orbit coupling brings. In trivalent americium, the usual kind, the orbital moment cancels the spin, so americium may really have no moment.", "r²SCAN puts the filled 5f levels of americium too high and the empty ones too low, so the real gap may be much wider than r²SCAN's, as it was by 1.5 to 2 eV in our tests of three dioxides.", "The ground state's band edges weren't searched for again with spin–orbit coupling, so its gap with that may be too wide. The ground state's two gaps alone don't show whether spin–orbit coupling has inverted the bands.", "With spin–orbit coupling a gap in r²SCAN+U is usually too narrow, unless the bands are inverted, so it needn't be nearer the real one than the gap without.", "r²SCAN+U can choose the wrong magnetic order, or give one to a crystal that really has none."], "caution": "Some of these results are doubtful; see the notes after them.", "values": {"sites": {"Cr": {"Vzz_1e21_V_per_m2": 0.61, "asymmetry": 0.32, "isotope": "53Cr", "quadrupole_coupling_size_MHz": 2.23, "highest_NQR_line_MHz": 1.13}, "Am": {"Vzz_1e21_V_per_m2": null}, "P1": {"Vzz_1e21_V_per_m2": 4.45, "asymmetry": 0.11}, "P2": {"Vzz_1e21_V_per_m2": 5.0, "asymmetry": 0.47}, "O1": {"Vzz_1e21_V_per_m2": 9.18, "asymmetry": 0.02, "Vzz_axis": "towards a neighbouring P", "isotope": "17O", "quadrupole_coupling_size_MHz": 5.68, "highest_NQR_line_MHz": 1.71}, "O2": {"Vzz_1e21_V_per_m2": 9.44, "asymmetry": 0.6, "Vzz_axis": "towards a neighbouring P", "isotope": "17O", "quadrupole_coupling_size_MHz": 5.85, "highest_NQR_line_MHz": 1.65}, "O3": {"Vzz_1e21_V_per_m2": 12.8, "asymmetry": 0.55, "Vzz_axis": "at 28° to its shortest bond (to P)", "isotope": "17O", "quadrupole_coupling_size_MHz": 7.93, "highest_NQR_line_MHz": 2.26}, "O4": {"Vzz_1e21_V_per_m2": 8.9, "asymmetry": 0.72, "Vzz_axis": "towards a neighbouring P", "isotope": "17O", "quadrupole_coupling_size_MHz": 5.51, "highest_NQR_line_MHz": 1.53}, "O5": {"Vzz_1e21_V_per_m2": 8.9, "asymmetry": 0.77, "Vzz_axis": "towards a neighbouring P", "isotope": "17O", "quadrupole_coupling_size_MHz": 5.51, "highest_NQR_line_MHz": 1.51}, "O6": {"Vzz_1e21_V_per_m2": 9.36, "asymmetry": 0.1, "Vzz_axis": "towards a neighbouring P", "isotope": "17O", "quadrupole_coupling_size_MHz": 5.79, "highest_NQR_line_MHz": 1.73}, "O7": {"Vzz_1e21_V_per_m2": 10.3, "asymmetry": 0.23, "Vzz_axis": "towards a neighbouring P", "isotope": "17O", "quadrupole_coupling_size_MHz": 6.36, "highest_NQR_line_MHz": 1.89}}}, "structure": {"cell": {"a": 6.102, "b": 6.136, "c": 7.694, "alpha": 95.84, "beta": 102.16, "gamma": 106.31}, "sites": [["Cr", "2i", 0.3747, 0.6974, 0.2223], ["Am", "1a", 0, 0, 0], ["P", "2i", 0.179, 0.4565, 0.8045], ["P", "2i", 0.4739, 0.2493, 0.3346], ["O", "2i", 0.0724, 0.6979, 0.2735], ["O", "2i", 0.2059, 0.6446, 0.9607], ["O", "2i", 0.2627, 0.5891, 0.6499], ["O", "2i", 0.3012, 0.3643, 0.236], ["O", "2i", 0.3295, 0.2991, 0.8519], ["O", "2i", 0.4278, 0.0258, 0.2069], ["O", "2i", 0.4557, 0.2249, 0.5228]], "relaxed_in": "r²SCAN+U (U = 1 eV on Cr)", "starting_structure": "a guess, made by putting other elements into another crystal's structure, with its cell estimated from like compounds, by learned potentials and a fit to DFT's volumes"}, "ground_state": {"method": "r²SCAN+U", "program": "dft", "energy_above_hull_meV_per_atom": 25, "magnetic_order": "antiferromagnetic"}, "notes_on_the_results": {"notes": ["In 10²¹ V/m², Vzz comes out as +33.8 (asymmetry 0.95) at Am. That isn't given as a value, since the f shell may be partly filled, and this calculation can't be relied on for which of its orbitals are filled.", "By Löwdin's projections, O2's p orbital along the axis of Vzz holds 1.54 electrons, and the two across it 1.77 each on average; O3's p orbital along the axis of Vzz holds 1.47 electrons, and the two across it 1.79 each on average; O7's p orbital along the axis of Vzz holds 1.54 electrons, and the two across it 1.78 each on average. These counts move charge from anions to cations, so they compare only between sites with like neighbours, and to about 0.03 electron. In our tests such counts followed large changes of a gradient, but not always those of about 10%.", "Where the asymmetry is near 1, Vzz's sign and axis say little.", "The remaining notes are on the crystal's structure and ground state.", "The electrons with a U may settle in several states, and this is the lowest that a search found in this cell."]}, "run_times": {"this_property": ["r²SCAN+U single point with electric field gradients (42 atoms, 72 k-points, spin-polarised): 87 s on 16 vCPUs (Intel Xeon).", "r²SCAN+U single point (42 atoms, 72 k-points, spin-polarised): 42 s on 16 vCPUs (AMD EPYC).", "Together these used 34 vCPU-minutes."]}}